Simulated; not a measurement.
{"formula": "TaC", "space_group": "Fm-3m", "property": "relaxed structure and ground state", "method": {"name": "AM05", "program": "VASP 6.6.1", "in_general": "The crystal is relaxed with density functional theory in VASP, a plane-wave PAW code, using AM05, a GGA functional, with spin. DFT starts from a learned potential's guess (PET-MAD or PET-OMat) where that lies near the starting structure, and from the starting structure too where the guess goes far. A few collinear magnetic orders are tried wherever a moment survives, and the relaxation keeps the starting symmetry unless such an order lowers it. All this is at 0 K, for perfectly ordered crystals, without zero-point energy, spin–orbit coupling, a Hubbard U or long-range dispersion forces. VASP gives the energies, forces and stresses, and our own optimiser moves the atoms and the cell, with the stress corrected for the finite cutoff."}, "values": {"volume_Å3_per_atom": 10.89, "density_g_per_cm3": 14.71, "band_gap_eV": 0.0, "magnetic_order": "none"}, "structure": {"cell": {"a": 4.433}, "sites": [["Ta", "4a", 0, 0, 0], ["C", "4b", 0.5, 0.5, 0.5]], "relaxed_in": "AM05", "starting_structure": "a measured one from the Crystallography Open Database", "before_relaxation": {"space_group": "Fm-3m", "cell": {"a": 4.454}, "sites": [["Ta", "4a", 0, 0, 0], ["C", "4b", 0.5, 0.5, 0.5]]}}, "measured": ["Measured at an unlisted temperature: a = 4.454 Å (Wyckoff, Crystal Structures, volume 1, 1963; COD 9008731). The relaxed volume is 1.4% smaller."], "notes_on_the_results": {"notes": ["Relaxed TaC: space group Fm-3m, 2 atoms in the primitive cell, 10.89 Å³ per atom, 14.71 g/cm³", "Neighbours: Ta has 6 C at 2.22 Å and 12 Ta at 3.13 Å [TaC₆ octahedron]. C has 6 Ta at 2.22 Å.", "Elemental C couldn't be calculated in AM05, so there is no formation energy.", "Magnetism: no moments. No lower state came from starting with parallel spins.", "Band gap (AM05): none, so it is a metal. The density of states at the Fermi level, averaged over about 0.1 eV, is 0.31 per eV per atom."]}, "run_times": {"this_calculation": ["VASP, AM05 single point, 3 runs (2 atoms, light settings): from 7 s (12×12×12 k-mesh) to 14 s (12×12×12 k-mesh, spin-polarised) on 16 vCPUs (AMD EPYC), summing to 35 s.", "The learned potential PET-OMat, finite-difference Hessian to precondition DFT's relaxation, 2 runs (2 atoms): 8 to 10 s each on 4 vCPUs.", "VASP, AM05 relaxation, 2 runs (2 atoms): 19 s (13×13×13 k-mesh, 2 steps) and 26 s (17×17×17 k-mesh, 3 steps) on 16 vCPUs (AMD EPYC).", "VASP, AM05 single point with band energies (2 atoms, 2,000 k-points, bands at 177 k-points): 15 s on 16 vCPUs (AMD EPYC).", "Together these used 27 vCPU-minutes."]}}